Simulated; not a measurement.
{"material": "amorphous Hf₅₉Zr₄₁ oxide", "family": "amorphous high-κ oxides", "design": {"base": "Zr", "second": "Hf", "second_percent": 59, "third": null, "third_percent": 0, "fourth": null, "fourth_percent": 0, "nitrogen": 0}, "nominal_atomic_percent": {"Hf": 19.67, "O": 66.67, "Zr": 13.67}, "method": "One cell of this glass, which learned potentials quenched from the melt and DFT then relaxed. One cell's values scatter about the glass's. Springs kept the hot anions from pairing. So fast a quench leaves more disorder than a real glass has, and the composition may really crystallise or unmix. VASP then calculated the cells in r²SCAN+rVV10 at one k-point, without spin. A cell counts as relaxed if no force is over 0.15 eV/Å. A learned potential proposes how the ions follow a strain or a field, and directions in which it slides are pinned. That can leave one cell's modulus a fifth too high. The moduli are Voigt's averages, an upper bound. Neighbours are counted within 1.32 times the cation's usual distance to its three nearest anions, and their means are over the cations. The mean bond length averages each kind of bond's median. The formation energy is from the elements' crystals and molecules, whose runs had their own cutoff and k-meshes, with no correction. The electrons' responses are plain r²SCAN's. The spectrum is of independent electrons on a finer mesh, with the empty bands raised by HSE06's shift. Tauc's line is fitted where α is 30,000 to 200,000 per cm, and no gap is given where it ends well below the cells' lowest transitions. The index is at 633 nm, from ε∞ in a finite field, with that spectrum's dispersion.", "check_against_measurements": {"summary": "Against measurements on dense films and bulk glasses of oxides and oxynitrides, this method's mean error, and its root-mean-square error in a change, were: density 1% low and 5% (45 cases); Young's modulus 18% low and 21% (29 cases); index 1% high and 3% (34 cases); dielectric constant κ 3% low and 37% (76 cases); Tauc gap 13% low and 23% (31 cases, and 1 with no value). Over amorphous materials of all sorts, they were 1% high and 2% for 50 bond lengths, and 1% high and 13% for 53 coordination numbers. No formation energy or thermal conductivity was compared.", "properties": {"density": {"bar": "met", "least_change_taken_as_resolved": "12%"}, "Young's modulus": {"bar": "missed, with an error in a change of 21% (23% among films), against a bar of 11% and 64% for predicting no change", "least_change_taken_as_resolved": "26%"}, "refractive index": {"bar": "missed, with an error in a change of 4.1% among films, against a bar of 3.5% and 19% for predicting no change", "least_change_taken_as_resolved": "7%"}, "dielectric constant κ": {"bar": "missed, with an error in a change of 37% (45% among films), against a bar of 15% and 90% for predicting no change", "least_change_taken_as_resolved": "57%"}, "Tauc gap": {"bar": "missed, with an error in a change of 23%, against a bar of 9% and 39% for predicting no change", "least_change_taken_as_resolved": "26%"}, "mean bond length": {"bar": "missed, with an error in a change of 2.7% among films, against a bar of 2% and 22% for predicting no change", "least_change_taken_as_resolved": "4%"}, "mean coordination number": {"bar": "missed, with an error in a change of 13% (15% among films), against a bar of 10% and 69% for predicting no change", "least_change_taken_as_resolved": "17%"}}}, "known_limit": "In the comparison with measurements, five of nine films with much La or Zr had a calculated κ of 1.6 to 1.8 times the measured one, though two of LaLuO₃ had a third too little. So a rise in κ that comes from adding either may not be real.", "atoms_in_the_cell": {"Hf": 20, "O": 66, "Zr": 13}, "density_g_per_cm3": 7.919, "youngs_modulus_gpa": 164.191, "mean_coordination": 6.485, "mean_bond_length_angstrom": 2.121, "formation_energy_ev_per_atom": -3.714, "bulk_modulus_gpa": 150.564, "shear_modulus_gpa": 62.276, "failures": [], "structure_from_the_learned_potential": {"cubic_cell_side_angstrom": 10.76, "positions_angstrom": {"Hf": [[10.24, 7.123, 3.448], [10.624, 0.099, 0.747], [6.743, 7.072, 1.511], [1.688, 9.681, 3.258], [5.219, 2.444, 9.792], [10.725, 4.846, 8.248], [2.059, 5.035, 4.248], [3.062, 6.996, 8.716], [6.163, 5.357, 8.895], [9.675, 0.165, 4.589], [10.439, 8.716, 9.084], [2.421, 1.988, 4.996], [7.169, 8.932, 4.691], [4.811, 0.152, 6.813], [9.376, 5.715, 0.184], [10.711, 3.405, 2.149], [5.788, 2.978, 5.827], [2.831, 3.556, 7.791], [6.8, 8.361, 9.093], [7.975, 0.346, 7.681]], "O": [[0.005, 9.012, 4.514], [3.46, 8.477, 2.996], [8.552, 9.303, 8.724], [1.888, 5.51, 7.843], [2.54, 5.357, 2.216], [3.284, 7.461, 6.634], [0.018, 9.81, 7.186], [5.11, 0.435, 1.748], [0.329, 3.241, 7.002], [0.915, 3.272, 4.234], [0.734, 0.843, 5.333], [0.804, 0.053, 9.463], [4.291, 3.421, 0.927], [10.498, 8.928, 0.213], [6.579, 8.599, 2.778], [9.277, 1.555, 6.179], [10.184, 6.653, 9.248], [6.121, 4.66, 6.975], [1.517, 8.216, 8.352], [1.708, 2.704, 1.429], [6.677, 5.236, 2.529], [6.821, 1.28, 9.404], [10.696, 0.033, 2.747], [5.325, 9.622, 5.305], [3.278, 8.471, 10.433], [2.294, 1.653, 7.186], [7.45, 6.723, 7.85], [3.311, 3.188, 3.407], [2.379, 6.171, 10.445], [7.373, 6.413, 10.386], [9.306, 4.166, 9.512], [2.949, 3.952, 5.833], [3.532, 10.139, 8.068], [3.98, 5.872, 4.237], [4.784, 6.483, 1.411], [6.588, 8.862, 0.251], [9.578, 5.23, 6.566], [8.783, 4.074, 1.348], [8.602, 7.321, 4.714], [1.462, 3.489, 9.324], [2.566, 9.407, 5.172], [6.227, 9.869, 7.911], [5.767, 3.204, 3.802], [9.37, 1.388, 8.73], [4.171, 4.453, 9.186], [3.64, 1.286, 10.375], [7.944, 10.564, 3.484], [1.047, 7.854, 2.317], [8.907, 6.932, 1.829], [7.796, 3.981, 5.094], [8.594, 0.159, 0.487], [5.102, 7.096, 8.926], [6.712, 3.791, 10.01], [1.156, 6.713, 4.977], [7.16, 2.019, 1.461], [2.046, 10.532, 1.203], [8.376, 9.931, 5.946], [6.135, 7.197, 5.293], [4.682, 2.376, 7.846], [2.7, 0.664, 3.503], [9.335, 2.427, 3.552], [0.371, 4.91, 0.806], [10.196, 2.095, 0.655], [10.415, 5.13, 3.548], [4.362, 1.564, 5.425], [6.648, 1.358, 6.514]], "Zr": [[9.838, 3.452, 5.383], [2.731, 10.315, 9.868], [4.64, 4.663, 2.663], [4.178, 7.858, 4.897], [6.961, 10.518, 1.63], [2.888, 7.355, 1.364], [7.579, 3.37, 2.873], [8.404, 2.344, 10.461], [1.312, 8.391, 6.236], [3.441, 1.522, 1.844], [2.364, 4.226, 0.226], [0.345, 1.087, 7.488], [7.639, 5.948, 6.004]]}}, "structure_relaxed_by_dft": {"cubic_cell_side_angstrom": 10.681, "positions_angstrom": {"Hf": [[10.09, 6.958, 3.429], [10.585, 0.091, 0.725], [6.683, 7.093, 1.496], [1.646, 9.607, 3.248], [5.223, 2.238, 9.963], [0.021, 4.825, 8.177], [2.347, 4.991, 4.423], [3.029, 6.961, 8.616], [6.06, 5.254, 8.875], [9.553, 0.246, 4.507], [10.398, 8.673, 9.016], [2.442, 1.961, 4.956], [7.108, 8.925, 4.63], [4.764, 0.221, 6.871], [9.284, 5.69, 0.163], [10.606, 3.426, 2.189], [5.694, 2.986, 5.769], [2.854, 3.366, 7.879], [6.767, 8.268, 8.972], [7.937, 0.376, 7.634]], "O": [[10.641, 8.905, 4.449], [3.427, 8.424, 2.954], [8.52, 9.217, 8.631], [1.963, 5.384, 7.754], [2.573, 5.321, 2.287], [3.197, 7.305, 6.483], [0.016, 9.743, 7.074], [4.966, 0.614, 0.831], [0.462, 3.217, 6.908], [0.948, 3.449, 4.224], [0.728, 0.879, 5.198], [0.86, 10.644, 9.385], [4.314, 3.393, 0.999], [10.403, 8.841, 0.236], [6.374, 8.623, 2.739], [9.241, 1.558, 6.185], [10.134, 6.597, 9.19], [6.007, 4.64, 6.947], [1.418, 8.028, 8.15], [1.705, 2.715, 1.535], [6.684, 5.292, 2.583], [6.874, 1.191, 9.383], [10.644, 0.04, 2.712], [5.286, 9.616, 5.292], [3.105, 8.42, 10.357], [2.353, 1.497, 7.107], [7.404, 6.619, 7.82], [3.317, 3.207, 3.466], [2.363, 6.08, 10.346], [7.29, 6.333, 10.318], [9.253, 4.137, 9.417], [3.226, 3.816, 5.924], [3.572, 9.927, 8.113], [4.152, 5.862, 4.232], [4.763, 6.434, 1.34], [6.581, 8.817, 0.207], [9.513, 5.203, 6.527], [8.686, 4.019, 1.263], [8.509, 7.299, 4.664], [1.342, 3.503, 9.295], [2.495, 9.319, 5.143], [6.209, 9.798, 7.835], [5.751, 3.159, 3.715], [9.389, 1.367, 8.707], [4.122, 4.353, 9.216], [3.178, 1.737, 10.116], [7.864, 10.5, 3.374], [1.008, 7.781, 2.324], [8.82, 6.927, 1.783], [7.672, 3.888, 5.14], [8.561, 0.132, 0.507], [5.046, 7.04, 8.853], [6.646, 3.684, 9.956], [1.021, 6.481, 4.841], [7.105, 2.013, 1.501], [2.054, 10.528, 1.21], [8.295, 9.921, 5.866], [6.105, 7.217, 5.337], [4.69, 2.193, 7.937], [2.809, 0.627, 3.479], [9.294, 2.308, 3.576], [0.363, 4.944, 0.916], [10.163, 2.085, 0.699], [9.713, 4.919, 3.567], [4.36, 1.492, 5.361], [6.608, 1.401, 6.492]], "Zr": [[9.795, 3.476, 5.353], [2.813, 10.373, 9.868], [4.694, 4.673, 2.605], [4.185, 7.908, 4.855], [6.895, 10.525, 1.485], [2.799, 7.268, 1.357], [7.6, 3.439, 2.929], [8.396, 2.37, 10.376], [1.203, 8.232, 6.108], [3.351, 1.588, 1.821], [2.373, 4.156, 0.217], [0.356, 1.049, 7.402], [7.547, 5.896, 5.968]]}}, "run_times": ["melt and quench on the learned potential PET-MAD-S 1.6 (with VASP's single points, to correct its pressure), 5 runs (99 to 102 atoms): 4,245 to 8,058 s each on 4 vCPUs (AMD EPYC, Intel Xeon).", "r²SCAN+rVV10 relaxation in VASP, 6 runs (99 to 102 atoms): 340 to 834 s each on 16 vCPUs (AMD EPYC, Intel Xeon).", "r²SCAN response to a field in VASP, 4 runs (102 atoms): 1,096 to 2,165 s each on 16 vCPUs (AMD EPYC, Intel Xeon).", "r²SCAN+rVV10 force constants in VASP, 4 runs (102 atoms): 559 to 1,172 s each on 16 vCPUs (AMD EPYC, Intel Xeon).", "r²SCAN+rVV10 elastic constants in VASP, 6 runs (99 to 102 atoms): 813 to 1,940 s each on 16 vCPUs (AMD EPYC, Intel Xeon).", "HSE06 levels in VASP, 4 runs (102 atoms): 239 to 443 s each on 16 vCPUs (AMD EPYC).", "r²SCAN optical spectrum in VASP, 4 runs (102 atoms): 602 to 959 s each on 16 vCPUs (AMD EPYC, Intel Xeon).", "melt and quench on the learned potential PET-MAD-S 1.6 (102 atoms): 8,757 s on 4 vCPUs (AMD EPYC)."]}